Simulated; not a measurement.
{"material": "amorphous SiO₂/largely crystalline HfO₂ with an oxide layer of 75% La and 25% Rb", "family": "dipole layers between amorphous silica and largely crystalline hafnia", "design": {"dopant": "Rb", "codopant": "La", "share": 75}, "added_cations_1e14_per_cm2": {"La": 5.44, "Rb": 1.81}, "method": "Learned potentials made this structure. NEP89 quenched the two films, and PET-MAD relaxed them, and then, with every mass set to 25 u, melted the middle of the stack at 5000 K, held it at 3200 K for 4.5 ps, cooled it to 1400 K in 9 ps and then to 100 K, and relaxed it. r²SCAN at 500 eV (PAW, Γ point, dipole correction) then relaxed it for up to 12 steps, towards 0.12 eV/Å. Atoms tagged 0 stayed where the potentials put them, and those tagged 2 moved as one body. The undoped stacks' and crystalline oxides' values were calculated beforehand in the DFT code, with the same PAW files. A threshold shift is the vacuum step of a blank, which is the same stack with a layer of HfO₂, less this stack's.", "check_against_measurements": "This method missed its check: for six elements, differences between mean shifts were 0.32 V off, where 0.25 was allowed and predicting no change gives 0.44. That supports a large change's direction, and not its size. The other quantities are unchecked. No measured shift was compared for Rb.", "limits": "There is no silicon channel, gate metal or fixed charge, and the layer was put at the interface by hand. The potentials have no explicit long-range electrostatics. PET-MAD's energies favour large dipoles more than r²SCAN's do, so it probably exaggerates differences between layers. The slab's free faces can set its gap. The melt's height is fixed by an assumed volume for each oxide, which the added thickness mostly repeats.", "note": "This is one small glass. Its step scatters from glass to glass by 0.6 to 1.2 V, depending on the layer, so only the mean of many is a prediction. A state's shares are as the DFT code divides it among the atoms, and another division would give other shares.", "zero_of_the_shifts": "The blank only adds HfO₂ to HfO₂, which should shift nothing, yet its vacuum step lies 0.26 ± 0.05 V from that of the stack with no layer, for an unknown cause. So the zero of these shifts is unsure by about that much, and those from the blank were mostly more negative than the measured ones.", "threshold_shift_of_all_cells_V": {"mean": -1.153, "standard_error": 0.085, "cells": 126, "mean_from_the_stack_with_no_layer": -0.885}, "r2SCAN": {"vacuum_step_hafnia_less_silica_eV": -0.876, "slab_gap_eV": 4.128, "highest_filled_state_shares": {"Si": 0.0, "O": 0.89, "Hf": 0.02, "Rb": 0.0, "La": 0.08}, "lowest_empty_state_shares": {"Si": 0.0, "O": 0.42, "Hf": 0.51, "Rb": 0.0, "La": 0.07}, "threshold_shift_V": -0.74, "largest_force_left_eV_per_angstrom": 0.128, "dopants": {"La": {"effective_coordination_number": 5.03, "oxygen_bond_angstrom": 2.412, "share_of_its_oxygens_on_Si": 0.5, "share_of_its_oxygens_on_Hf": 0.5}, "Rb": {"effective_coordination_number": 4.74, "oxygen_bond_angstrom": 2.87, "share_of_its_oxygens_on_Si": 0.6, "share_of_its_oxygens_on_Hf": 0.7}}, "Si_O_Si_bridges": 42, "oxygens_on_one_Si": 12, "O_O_bonds": 0}, "structure_from_the_learned_potentials": {"cell_angstrom": [10.5, 10.5, 29.0], "elements": "Si O Si O O O O O O Si O O O O Si Si O Si O Si O O O O Si O Si Si O O Si O O Si Si Si O O O Si O Si O O O Si Si Si Si O O O O O O O O O O O Si Si O O Si O O Si O O O O Hf O O O O O O O O O O O Hf Hf Hf O Hf O O O O O Hf Hf O O Hf O Hf O O O Hf O O O O Hf Hf O O Hf O O O O Hf Hf O O Hf Hf O O Hf O O Hf O O O Hf Hf O O O Hf O Hf O Hf O O O O Rb O La O La Rb La La O O O La La O O", "tags": "111010101100101011100001100001100000100110101101111001101110001000011100111121222112111212221112212122221211222122212111211211122111122112212222111111111111111111", "positions_angstrom": [[8.463, 1.601, 14.139], [10.384, 1.143, 10.264], [1.035, 8.71, 10.938], [9.895, 1.526, 6.058], [4.586, 5.314, 11.267], [2.95, 8.216, 5.336], [5.767, 9.69, 11.879], [3.954, 6.67, 8.761], [9.192, 1.011, 12.801], [10.477, 0.825, 11.859], [7.539, 0.433, 5.29], [5.524, 9.154, 5.261], [1.164, 7.203, 11.617], [8.316, 4.594, 7.702], [6.679, 9.075, 10.717], [4.426, 3.384, 8.584], [3.262, 3.246, 12.38], [6.958, 5.301, 8.376], [2.226, 2.224, 10.243], [0.412, 2.685, 6.601], [1.203, 8.597, 7.248], [1.874, 0.763, 8.226], [1.94, 2.366, 6.185], [6.334, 6.724, 7.739], [8.05, 6.345, 11.115], [10.326, 4.081, 6.036], [7.068, 9.426, 5.732], [8.041, 10.284, 8.331], [0.317, 2.795, 8.23], [5.717, 3.081, 12.496], [1.654, 3.38, 12.665], [9.375, 7.399, 7.282], [2.1, 6.208, 6.831], [9.219, 7.242, 5.664], [4.06, 9.236, 5.991], [2.875, 1.327, 7.036], [1.169, 1.744, 12.543], [3.12, 4.274, 8.256], [8.546, 5.795, 5.339], [6.824, 6.531, 13.923], [6.916, 1.047, 14.13], [1.636, 7.568, 6.058], [7.795, 7.954, 11.093], [5.764, 4.244, 8.231], [7.216, 5.61, 9.942], [4.619, 3.778, 11.568], [8.265, 1.59, 6.167], [5.134, 7.698, 8.337], [0.664, 5.826, 10.851], [4.698, 2.92, 10.144], [7.51, 10.176, 9.838], [0.289, 7.352, 5.131], [3.415, 0.221, 5.992], [9.573, 5.952, 10.749], [5.587, 8.336, 9.746], [9.588, 9.929, 7.995], [5.46, 7.33, 13.497], [7.587, 7.583, 14.842], [0.266, 9.714, 11.97], [7.849, 1.303, 7.746], [10.303, 8.498, 8.045], [2.657, 5.803, 8.305], [1.479, 5.865, 9.439], [7.112, 9.356, 7.363], [8.732, 4.411, 6.158], [4.313, 8.902, 7.542], [8.168, 8.371, 5.13], [1.076, 1.774, 9.273], [2.538, 9.264, 10.823], [0.157, 8.352, 9.617], [4.19, 2.051, 7.682], [7.878, 3.098, 5.665], [2.632, 1.499, 19.448], [1.724, 10.165, 15.672], [2.808, 6.454, 13.662], [7.923, 0.002, 20.235], [0.973, 4.282, 23.869], [6.743, 10.259, 17.57], [4.474, 4.283, 23.869], [0.974, 9.532, 23.87], [9.726, 1.873, 21.86], [4.674, 5.513, 20.275], [2.72, 6.984, 18.829], [7.974, 9.531, 23.869], [6.264, 3.145, 14.441], [8.122, 1.313, 17.375], [6.105, 3.704, 20.033], [4.476, 9.531, 23.869], [4.877, 3.069, 17.407], [6.225, 9.849, 22.05], [6.223, 1.876, 21.86], [9.726, 9.848, 22.049], [9.866, 5.251, 18.2], [6.263, 5.192, 14.698], [2.414, 8.847, 16.841], [2.724, 8.381, 23.44], [4.471, 7.091, 23.807], [6.644, 2.519, 16.403], [9.725, 3.132, 23.442], [2.715, 9.861, 18.542], [4.475, 5.716, 22.339], [7.977, 4.282, 23.87], [7.977, 7.09, 23.81], [4.476, 1.842, 23.816], [3.044, 8.527, 19.998], [2.724, 4.6, 22.051], [0.875, 7.565, 16.937], [6.07, 4.611, 18.281], [9.725, 4.596, 22.047], [6.225, 3.131, 23.443], [9.725, 8.38, 23.441], [4.08, 3.141, 19.638], [0.975, 7.09, 23.814], [4.476, 0.469, 22.344], [2.719, 7.127, 21.856], [4.266, 0.431, 20.272], [0.975, 1.841, 23.815], [1.446, 3.632, 14.223], [9.821, 9.811, 19.68], [0.28, 6.974, 18.753], [2.726, 1.879, 21.861], [8.914, 2.624, 18.675], [9.941, 3.947, 19.632], [2.725, 3.133, 23.444], [0.975, 5.568, 20.205], [1.42, 3.216, 19.357], [2.877, 4.867, 19.384], [6.226, 4.599, 22.051], [6.226, 7.124, 21.858], [6.078, 10.418, 19.413], [9.612, 0.025, 17.93], [3.355, 1.712, 17.521], [9.004, 7.925, 19.073], [7.976, 0.466, 22.342], [0.974, 5.718, 22.34], [5.163, 8.533, 19.531], [0.948, 0.582, 20.235], [7.975, 1.84, 23.812], [0.976, 0.468, 22.343], [8.28, 3.202, 14.077], [7.977, 5.715, 22.34], [9.728, 7.124, 21.858], [6.225, 8.381, 23.439], [2.726, 9.852, 22.052], [0.978, 4.488, 11.693], [9.12, 1.189, 15.558], [7.661, 5.924, 12.624], [9.86, 9.019, 14.958], [3.391, 4.624, 17.498], [6.75, 6.828, 19.131], [4.407, 3.269, 15.389], [5.652, 9.532, 14.53], [9.818, 5.112, 15.347], [3.746, 0.792, 11.502], [3.876, 5.874, 15.35], [3.923, 0.423, 13.746], [0.93, 8.498, 19.988], [6.224, 1.971, 18.929], [2.514, 1.694, 15.191], [3.785, 7.288, 11.881], [4.086, 8.231, 16.003], [7.862, 4.99, 20.257]]}, "structure_after_r2SCAN": {"cell_angstrom": [10.5, 10.5, 29.0], "elements": "Si O Si O O O O O O Si O O O O Si Si O Si O Si O O O O Si O Si Si O O Si O O Si Si Si O O O Si O Si O O O Si Si Si Si O O O O O O O O O O O Si Si O O Si O O Si O O O O Hf O O O O O O O O O O O Hf Hf Hf O Hf O O O O O Hf Hf O O Hf O Hf O O O Hf O O O O Hf Hf O O Hf O O O O Hf Hf O O Hf Hf O O Hf O O Hf O O O Hf Hf O O O Hf O Hf O Hf O O O O Rb O La O La Rb La La O O O La La O O", "tags": "111010101100101011100001100001100000100110101101111001101110001000011100111121222112111212221112212122221211222122212111211211122111122112212222111111111111111111", "positions_angstrom": [[8.633, 1.699, 13.975], [10.44, 1.058, 10.198], [1.049, 8.618, 10.919], [9.895, 1.526, 6.058], [4.123, 5.306, 11.13], [2.95, 8.216, 5.336], [5.905, 9.624, 11.871], [3.954, 6.67, 8.761], [9.208, 0.969, 12.642], [10.526, 0.728, 11.783], [7.539, 0.433, 5.29], [5.524, 9.154, 5.261], [1.17, 7.117, 11.62], [8.316, 4.594, 7.702], [6.754, 9.023, 10.665], [4.426, 3.384, 8.584], [3.365, 3.065, 12.383], [6.957, 5.292, 8.381], [2.235, 2.289, 10.207], [0.412, 2.685, 6.601], [1.203, 8.597, 7.248], [1.874, 0.763, 8.226], [1.94, 2.366, 6.185], [6.346, 6.724, 7.754], [8.147, 6.301, 11.038], [10.326, 4.081, 6.036], [7.068, 9.426, 5.732], [8.041, 10.284, 8.331], [0.317, 2.795, 8.23], [5.844, 3.67, 12.485], [1.721, 3.233, 12.553], [9.375, 7.399, 7.282], [2.1, 6.208, 6.831], [9.219, 7.242, 5.664], [4.06, 9.236, 5.991], [2.875, 1.327, 7.036], [1.24, 1.613, 12.445], [3.12, 4.274, 8.256], [8.546, 5.795, 5.339], [7.095, 6.713, 13.849], [7.025, 1.358, 13.964], [1.636, 7.568, 6.058], [7.899, 7.906, 10.922], [5.764, 4.244, 8.231], [7.198, 5.554, 9.961], [4.578, 3.856, 11.536], [8.265, 1.59, 6.167], [5.127, 7.688, 8.341], [0.716, 5.741, 10.818], [4.753, 2.928, 10.152], [7.524, 10.191, 9.835], [0.289, 7.352, 5.131], [3.415, 0.221, 5.992], [9.629, 5.834, 10.636], [5.593, 8.349, 9.735], [9.588, 9.929, 7.995], [5.603, 7.237, 13.457], [7.821, 7.998, 14.457], [0.281, 9.621, 11.942], [7.849, 1.303, 7.746], [10.303, 8.498, 8.045], [2.657, 5.803, 8.305], [1.469, 5.857, 9.396], [7.112, 9.356, 7.363], [8.732, 4.411, 6.158], [4.313, 8.902, 7.542], [8.168, 8.371, 5.13], [1.089, 1.784, 9.256], [2.55, 9.18, 10.796], [0.156, 8.304, 9.606], [4.19, 2.051, 7.682], [7.878, 3.098, 5.665], [3.228, 1.605, 19.312], [2.1, 10.425, 15.614], [2.91, 6.55, 13.876], [8.52, 0.126, 20.086], [1.588, 4.381, 23.72], [7.272, 10.373, 17.442], [5.089, 4.381, 23.72], [1.588, 9.63, 23.721], [10.34, 1.972, 21.711], [5.282, 5.62, 20.141], [3.299, 7.066, 18.712], [8.589, 9.629, 23.72], [6.666, 3.486, 14.318], [8.57, 1.474, 17.252], [6.738, 3.809, 19.876], [5.09, 9.629, 23.72], [5.405, 3.21, 17.289], [6.84, 9.947, 21.901], [6.837, 1.974, 21.711], [10.34, 9.946, 21.9], [10.502, 5.355, 18.025], [6.819, 5.478, 14.886], [2.87, 9.111, 16.713], [3.338, 8.479, 23.291], [5.086, 7.189, 23.658], [7.136, 2.74, 16.254], [10.34, 3.23, 23.293], [3.304, 9.999, 18.443], [5.09, 5.814, 22.19], [8.591, 4.38, 23.721], [8.592, 7.188, 23.661], [5.09, 1.94, 23.667], [3.617, 8.612, 19.86], [3.339, 4.698, 21.902], [1.467, 7.707, 16.812], [6.661, 4.738, 18.156], [10.34, 4.694, 21.898], [6.84, 3.229, 23.294], [10.34, 8.478, 23.292], [4.689, 3.251, 19.494], [1.589, 7.188, 23.665], [5.091, 0.567, 22.195], [3.333, 7.225, 21.707], [4.878, 0.567, 20.132], [1.59, 1.939, 23.666], [1.53, 3.501, 14.114], [10.402, 9.955, 19.496], [0.876, 7.083, 18.615], [3.341, 1.977, 21.712], [9.445, 2.79, 18.536], [10.526, 4.068, 19.473], [3.339, 3.231, 23.295], [1.558, 5.689, 20.08], [2.014, 3.328, 19.248], [3.453, 4.968, 19.314], [6.84, 4.697, 21.902], [6.84, 7.222, 21.709], [6.659, 10.521, 19.291], [10.144, 0.224, 17.776], [3.924, 1.822, 17.371], [9.606, 8.06, 18.886], [8.59, 0.564, 22.193], [1.589, 5.816, 22.191], [5.742, 8.639, 19.397], [1.545, 0.69, 20.087], [8.589, 1.938, 23.663], [1.591, 0.567, 22.194], [8.657, 3.308, 13.861], [8.592, 5.814, 22.191], [10.342, 7.222, 21.709], [6.839, 8.479, 23.29], [3.34, 9.95, 21.903], [1.055, 4.404, 11.648], [9.299, 1.196, 15.353], [7.855, 5.973, 12.585], [10.227, 9.142, 15.044], [3.928, 4.748, 17.428], [7.329, 6.944, 19.003], [4.848, 3.506, 15.295], [6.01, 9.694, 14.334], [10.269, 5.29, 15.108], [3.807, 0.72, 11.348], [4.272, 6.106, 15.43], [4.117, 0.465, 13.514], [1.518, 8.62, 19.827], [6.824, 2.075, 18.763], [2.982, 1.9, 15.035], [3.78, 7.316, 12.015], [4.528, 8.506, 15.862], [8.485, 5.103, 20.117]]}, "run_times": ["melt and quench of 2 cells with the learned potential PET-MAD, 64 runs (162 atoms): 1,971 to 5,144 s each on 4 vCPUs (AMD EPYC, Intel Xeon).", "r²SCAN relaxation, 126 runs (162 atoms): 99 to 1,410 s each on 16 vCPUs (AMD EPYC, Intel Xeon).", "HSE06 single point, 4 runs (162 atoms): 381 to 1,614 s each on 16 vCPUs (AMD EPYC, Intel Xeon)."]}